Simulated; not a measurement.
{"fragment": "CH2NCH", "formula": "C2H3N", "face": "Ir(111)", "about": "Part of a network of reactions for the thermal atomic layer deposition of Ir on itself. The slab was cut from the crystal at rev-vdW-DF2's lattice (a = 3.859 Å), and is 11.1 Å thick, with its lowest 67% of atoms held. In rev-vdW-DF2's tests of this slab with Cl, CO and an adatom, a finer k-mesh than the energies' moved an energy of adsorption by up to 0.02 eV (1.0%), a wider cell (where the site was the same) by 0.05 eV (2.3%), and more held layers by 0.06 eV (2.9%), where the percentages are of those energies' mean size.", "method": "Plane-wave PAW DFT. rev-vdW-DF2 made the structures and vibrations, from starts that learned potentials proposed, and r²SCAN+rVV10, optB88-vdW and RPBE are single points on those structures. optB88-vdW is close kin to rev-vdW-DF2, so their agreement shows little, and RPBE has no dispersion, so it binds large fragments too weakly. A star marks what is adsorbed. Each fragment is alone in its cell on a clean face, where a film that grows is crowded and rough. Energies are electronic, with no zero-point energy unless they say so. The slab is Ir96, with its lowest 64 atoms held, in a cell of 1.03 nm² by 27.5 Å, with a dipole correction. Its k-mesh is 2×2 shifted for structures and 3×3 shifted for energies, which are extrapolated from a Gaussian smearing of 0.2 eV. Each energy had a search for lower electronic states. rev-vdW-DF2's also tested for a magnet, and the other methods have spin only where it found one. Free molecules and solids were relaxed in rev-vdW-DF2 too, in cells and meshes of their own, and each method has one cutoff for them and the slab. Atoms count as bonded within 1.22 times the sum of their covalent radii plus 0.1 Å, and hollows of different stacking aren't told apart. Wavenumbers are with the slab held still, so by the reduced mass the stretch of a bond to one of its atoms is too low, by up to about half where that atom is much the lighter.", "search": "The learned potential PET-MAD relaxed 112 starts, which were made by docking it at random sites. It then tried 64 changes to the lowest. Another learned potential relaxed 144 more starts. DFT relaxed 5 of the proposed structures.", "known_errors": ["Against 9 binding energies of H, O and small molecules on Ru, Rh and Ir, derived from measurements, the mean absolute error was 0.33 eV (29% of the mean size) in rev-vdW-DF2, 0.49 (43%) in r²SCAN+rVV10, 0.33 (29%) in optB88-vdW and 0.29 (25%) in RPBE. In rev-vdW-DF2, all of them were too strong. RPBE's error is mostly that of NH₃ and two alkanes, which it binds too weakly or not at all. In rev-vdW-DF2, 7 differences between them of over 0.2 eV (0.61 on average) were 25% off, and 100% had the right sign. So rev-vdW-DF2 missed our pass mark (0.2 eV and 25%, with differences under 50% off and 85% right in sign). Trends between faces are barely tested. No measured case had a halogen, a precursor or a large ligand, or was on Mo or a compound.", "A random 75 early fragments were searched again, about three times as hard and from another seed. In rev-vdW-DF2 that found a state over 0.1 eV lower (3% of a mean formation energy) in 6 of them, by at most 0.8 eV. The larger ones among them had had about 50 to 65 starts on PET-MAD, where later ones have 112."], "first_starts_that_became_something_else_on_PET-MAD": {"CH2NC* + H*": 1}, "formation_energy_eV": {"reaction": "2 CH4(g) + NH3(g) → CH2NCH* + 4 H2(g)", "rev-vdW-DF2": 2.06, "r²SCAN+rVV10": 2.31, "optB88-vdW": 2.08, "RPBE": 3.16, "range": "1.10 eV, 46% of their mean size (0.25 eV without RPBE)", "signs": "agree"}, "in_rev-vdW-DF2": {"bonded": "C to 2 Ir; N to 1 Ir", "bonds_to_the_slab_Å": {"C1–Ir(s)": [2.08, 2.09], "N3–Ir(s)": [2.05]}, "own_bonds_Å": {"C1–H2": 1.1, "C1–N3": 1.42, "N3–C4": 1.29, "C4–H5": 1.09, "C4–H6": 1.09}, "bader_charge_e": -0.19, "bader_charges_e": {"C1": 0.11, "H2": 0.06, "N3": -1.14, "C4": 0.62, "H5": 0.09, "H6": 0.07}, "work_function_eV": {"clean": 5.75, "with_it": 4.75}, "d_band_centre_of_the_bonded_atoms_when_clean_eV": -2.13, "largest_move_of_a_slab_atom_Å": 0.11, "wavenumbers_cm-1": "98 177 303 328 436 440 655 668 779 909 934 1146 1221 1407 1572 2964 3015 3144", "poses_and_their_eV_above_it_on_the_structures_mesh": [["C to 2 Ir; N to 1 Ir", 0.0], ["C to 2 Ir; N to 2 Ir; C to 1 Ir", 0.18], ["C to 1 Ir (×2)", 0.5], ["C to 2 Ir; N to 1 Ir; C to 1 Ir", 0.52]], "structure_Å": "C1 0.00 0.00 1.65; H2 0.00 -0.67 2.52; N3 0.00 1.39 1.96; C4 0.01 1.90 3.14; H5 0.01 2.99 3.25; H6 0.01 1.25 4.01; Ir(s) -1.37 -0.28 0.10; Ir(s) 1.37 -0.28 0.10; Ir(s) -0.01 2.16 0.06"}, "run_times": ["a search for a fragment's poses with the learned potential PET-MAD (102 atoms): 479 s on 16 vCPUs (AMD EPYC).", "relaxations with a learned potential, and not DFT (102 atoms): 15 s on one shared H100.", "rev-vdW-DF2 relaxation of a slab, 6 runs (96 to 102 atoms): 58 to 243 s each on 16 vCPUs (AMD EPYC).", "rev-vdW-DF2 single point on a slab, with a search for lower electronic states, 3 runs (96 to 102 atoms): 30 to 617 s each on 16 vCPUs (AMD EPYC).", "r²SCAN+rVV10 single point on a slab, with a search for lower electronic states, 2 runs (96 to 102 atoms): 206 to 447 s each on 16 vCPUs (AMD EPYC).", "optB88-vdW single point on a slab, with a search for lower electronic states, 2 runs (96 to 102 atoms): 52 to 80 s each on 16 vCPUs (AMD EPYC).", "RPBE single point on a slab, with a search for lower electronic states, 2 runs (96 to 102 atoms): 39 to 93 s each on 16 vCPUs (AMD EPYC).", "rev-vdW-DF2 force constants of an adsorbate by finite differences in the DFT code (102 atoms): 1,016 s on 16 vCPUs (AMD EPYC)."]}